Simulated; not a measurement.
{"formula": "PdPtAgBi", "space_group": "F-43m", "property": "relaxed structure and formation energy", "method": {"name": "r²SCAN", "program": "dft", "known_error": "On compounds other than oxides and halides in our tests, it missed measured formation enthalpies by 0.06 eV per atom and volumes by 1.6% on average. Its competing phases and elements may have used any of our builds. Put on one zero, their energies agreed within 0.13 meV per atom in nine of ten, but about one magnetic run in fifty ended in another state."}, "notes": ["A learned potential took the relaxation's first steps, and DFT finished it. No distortion of lower symmetry was looked for, except any that an order of spins or orbitals brings, so the crystal may be unstable against one.", "The values with spin–orbit coupling rest on a further run, with no atom moved. All the others leave it out. In our tests on four compounds of Pb, formation energies lay 0.12 eV per atom below measured enthalpies on average without the coupling, and 0.03 below with it.", "The hull is built from a list of measured and predicted phases of these elements, in the same method. Most of those were relaxed by a learned potential and then loosely by DFT, which in a few left the potential's cell as it was.", "In our tests the cohesive energies of 22 transition metals missed by 0.4 eV per atom on average, and a compound carries its elements' errors in proportion.", "Without spin–orbit coupling, which lowers free atoms of Tl, Pb, Bi and Po, the cohesive energy is too high.", "The states at the Fermi level are averaged over about 0.1 eV.", "The formation energy is relative to fcc Pd (ferromagnetic in r²SCAN, unlike the real metal; the moments lower that metal by about 10 meV per Pd atom), fcc Pt, fcc Ag and rhombohedral Bi.", "Our list of phases has no other structure of this formula, so none was compared."], "values": {"formation_energy_eV_per_atom": -0.11, "energy_above_hull_meV_per_atom": 86, "cohesive_energy_eV_per_atom": 3.84, "band_gap_eV": 0.0, "states_at_fermi_level_per_eV_per_atom": 0.43, "unenhanced_sommerfeld_coefficient_mJ_per_K2_per_mol_of_atoms": 1.02, "density_g_per_cm3": 14.01, "volume_Å3_per_atom": 18.32, "magnetic_order": "none", "formation_energy_with_spin_orbit_eV_per_atom": -0.021, "band_gap_with_spin_orbit_eV": 0.0, "states_at_fermi_level_with_spin_orbit_per_eV_per_atom": 0.45, "dimensions_of_bonding": 3, "is_polar": false, "nearest_neighbours_Å": {"Pd–Ag": 2.88, "Pd–Bi": 2.88, "Pt–Ag": 2.88}, "neighbours": {"Pd": "4 Ag at 2.88 Å, 4 Bi at 2.88 Å and 6 Pt at 3.32 Å", "Pt": "4 Ag at 2.88 Å, 4 Bi at 2.88 Å and 6 Pd at 3.32 Å", "Ag": "4 Pt at 2.88 Å, 4 Pd at 2.88 Å and 6 Bi at 3.32 Å", "Bi": "4 Pd at 2.88 Å, 4 Pt at 2.88 Å and 6 Ag at 3.32 Å"}, "lowest_mixture_of_other_formulas": [{"formula": "PdPtBi2", "space_group": "P-3m1", "share_of_atoms": 0.409, "formation_energy_eV_per_atom": -0.295, "structure_is_from": "the Materials Project"}, {"formula": "PtAg", "space_group": "R-3m", "share_of_atoms": 0.295, "formation_energy_eV_per_atom": -0.082, "structure_is_from": "the Materials Project"}, {"formula": "Pd5Bi2", "space_group": "C2/m", "share_of_atoms": 0.159, "formation_energy_eV_per_atom": -0.256, "structure_is_from": "the Materials Project"}, {"formula": "PdAg3", "space_group": "P4/mmm", "share_of_atoms": 0.136, "formation_energy_eV_per_atom": -0.075, "structure_is_by_analogy": true}], "energy_above_that_mixture_meV_per_atom": 86}, "structure": {"cell": {"a": 6.643}, "sites": [["Pd", "4a", 0, 0, 0], ["Pt", "4b", 0.5, 0.5, 0.5], ["Ag", "4c", 0.25, 0.25, 0.25], ["Bi", "4d", 0.75, 0.75, 0.75]], "relaxed_in": "r²SCAN", "before_relaxation": {"source": "a calculated one from the Alexandria database", "space_group": "F-43m", "cell": {"a": 6.704}, "sites": [["Pd", "4a", 0, 0, 0], ["Pt", "4b", 0.5, 0.5, 0.5], ["Ag", "4c", 0.25, 0.25, 0.25], ["Bi", "4d", 0.75, 0.75, 0.75]]}}, "notes_on_the_results": {"notes": ["No lower state came from starting with parallel or opposed spins."]}, "run_times": {"relaxation_and_ground_state": ["The learned potential PET-MAD, first guess at the structure, which DFT may not use (4 atoms): 15 s on 4 vCPUs (AMD EPYC).", "r²SCAN single point, 8 runs: from 4 s (4 atoms, 432 k-points, light settings) to 28 s (8 atoms, 256 k-points, spin-polarised, light settings) on 4 vCPUs, summing to 79 s.", "r²SCAN relaxation, 2 runs (4 atoms, 4 steps): 9 s (8×8×8 k-mesh) and 10 s (14×14×14 k-mesh) on 4 vCPUs.", "r²SCAN single point with band energies (4 atoms, 9×9×9 k-mesh, bands at 108 k-points): 14 s on 4 vCPUs (Intel Xeon).", "r²SCAN single point with density of states (4 atoms, 12×12×12 k-mesh): 8 s on 4 vCPUs (AMD EPYC).", "r²SCAN+SOC single point with density of states (4 atoms, 12×12×12 k-mesh): 13 s on 16 vCPUs (AMD EPYC).", "Together these used 12 vCPU-minutes."]}}